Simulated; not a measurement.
{"formula": "BaIrF6", "space_group": "R-3m", "property": "electric field gradients and quadrupole couplings", "method": {"name": "r²SCAN", "program": "dft", "known_error": "These runs use the DFT code's usual PAW data, as the ground state did."}, "notes": ["The gradients are for atoms at rest. Vzz is the tensor's principal value of largest size. A coupling is the size of eQVzz/h, for the isotope's tabulated quadrupole moment Q (Stone, IAEA, INDC(NDS)-0833, 2021).", "Spin–orbit coupling is left out, which can move the gradients at and beside Ir. In our tests it moved some heavy elements' by next to nothing, and Bi's in Bi₂Se₃ by over half.", "The gradient at Ir depends on how its open d shell is filled, which spin–orbit coupling, left out here, can change. In our tests on four salts of Fe with nearly degenerate d orbitals, the splittings were mostly 1.6 to 3 times too large.", "The remaining notes are on the crystal's structure and ground state.", "The magnetic orders were compared without spin–orbit coupling, which is strong on Ir, and can change which is lowest.", "r²SCAN can choose the wrong magnetic order, or give one to a crystal that really has none."], "caution": "The crystal's structure or ground state is in some doubt; see the notes after the results.", "structure": {"cell": {"a": 7.487, "c": 7.287}, "sites": [["Ba", "3a", 0, 0, 0], ["Ir", "3b", 0, 0, 0.5], ["F", "18h", 0.1174, 0.8826, 0.666]], "relaxed_in": "r²SCAN", "starting_structure": "a calculated one from the Alexandria database"}, "values": {"sites": {"Ba": {"Vzz_1e21_V_per_m2": -4.57, "asymmetry": 0.53, "isotope": "137Ba", "quadrupole_coupling_size_MHz": 26.1, "highest_NQR_line_MHz": 13.6}, "Ir": {"Vzz_1e21_V_per_m2": -41.6, "asymmetry": 0.12, "Vzz_axis": "towards a neighbouring F", "isotope": "191Ir", "quadrupole_coupling_size_MHz": 820, "highest_NQR_line_MHz": 411}, "F": {"Vzz_1e21_V_per_m2": 17.5, "asymmetry": 0.22}}}, "ground_state": {"method": "r²SCAN", "program": "dft", "energy_above_hull_meV_per_atom": 0, "magnetic_order": "ferromagnetic", "kind_of_order_is_decided_in_this_method": false}, "notes_on_the_results": {"notes": ["By Löwdin's projections in the DFT code, Ir's d orbitals hold 6.72 electrons, and dxy + dx²−y² − (dxz + dyz)/2 − dz² is −0.58, with z along the axis of Vzz. These counts move charge from anions to cations, so they compare only between sites with like neighbours, and to about 0.03 electron. A positive imbalance makes Vzz more positive, but uneven p orbitals, which aren't counted, often outweigh it.", "The gradient at Ir is less sure than the known error says.", "The gradients are those of the magnetic state, whose order, uneven filling of the orbitals or slight distortion can give a site a gradient or an asymmetry that the structure's symmetry forbids. Where it makes a site's atoms differ, the largest is given. Vzz runs from +16.0 to +17.5 at F. An NQR line leaves out the hyperfine field of that order, which would split it.", "The remaining notes are on the crystal's structure and ground state.", "The magnetic order is undecided, since the lowest states are too close to rank with confidence.", "A distortion to a lower symmetry strains the crystal by up to 2.7% and shifts atoms by up to 0.01 Å, which is averaged out in the structure that is given.", "Without a U, the gap in r²SCAN of a compound with moments on an open d shell can be several times too narrow.", "We don't give the band gap with spin–orbit coupling, which is in doubt."]}, "run_times": {"this_property": ["r²SCAN single point with electric field gradients (8 atoms, 360 k-points, spin-polarised): 97 s on 4 vCPUs (Intel Xeon).", "r²SCAN single point (8 atoms, 360 k-points, spin-polarised): 28 s on 16 vCPUs (AMD EPYC).", "Together these used 14 vCPU-minutes."]}}